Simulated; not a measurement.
{"formula": "Mg5NiZn4", "space_group": "P4/mmm", "property": "electric field gradients and quadrupole couplings", "method": {"name": "r²SCAN", "program": "our DFT code", "known_error": "In our tests on 74 crystals, 83 quadrupole couplings of various elements lay typically 10% from the measured ones, and within 25% four times in five, though small ones can be far off."}, "notes": ["The gradients are for atoms at rest. Vzz is the tensor's principal value of largest size. A coupling is the size of eQVzz/h, for the isotope's tabulated quadrupole moment Q (Stone, IAEA, INDC(NDS)-0833, 2021). A site's number counts its element's sites in the structure's order.", "The gradient at Ni is less sure than the known error says. In our repeats of gradients over 0.3 × 10²¹ V/m² that passed our other checks, our DFT code's and VASP's sizes differed by over a quarter at 17 of 48 sites of Ni and 12 of 44 of Ir, against 4% of all others."], "caution": "Some of these results are doubtful; see the notes after them.", "structure": {"cell": {"a": 3.199, "c": 16.149}, "sites": [["Mg", "1a", 0, 0, 0], ["Mg", "2g", 0, 0, 0.2077], ["Mg", "2g", 0, 0, 0.4131], ["Ni", "1d", 0.5, 0.5, 0.5], ["Zn", "2h", 0.5, 0.5, 0.1032], ["Zn", "2h", 0.5, 0.5, 0.3143]], "relaxed_in": "r²SCAN", "starting_structure": "a guess, made by putting other elements into a known structure and scaling its cell"}, "values": {"sites": {"Mg1": {"Vzz_1e21_V_per_m2": 0.21, "asymmetry": 0.0, "isotope": "25Mg", "quadrupole_coupling_size_MHz": 1.02, "highest_NQR_line_MHz": 0.307}, "Mg2": {"Vzz_1e21_V_per_m2": -0.1, "asymmetry": 0.0, "isotope": "25Mg", "quadrupole_coupling_size_MHz": 0.489, "highest_NQR_line_MHz": 0.147}, "Mg3": {"Vzz_1e21_V_per_m2": 0.33, "asymmetry": 0.0, "isotope": "25Mg", "quadrupole_coupling_size_MHz": 1.59, "highest_NQR_line_MHz": 0.476}, "Ni": {"Vzz_1e21_V_per_m2": 0.65, "asymmetry": 0.0, "isotope": "61Ni", "quadrupole_coupling_size_MHz": 2.54, "highest_NQR_line_MHz": 1.27}, "Zn1": {"Vzz_1e21_V_per_m2": 0.29, "asymmetry": 0.0, "Vzz_axis": "along c", "isotope": "67Zn", "quadrupole_coupling_size_MHz": 0.865, "highest_NQR_line_MHz": 0.26}, "Zn2": {"Vzz_1e21_V_per_m2": -1.21, "asymmetry": 0.0, "Vzz_axis": "along c (towards a neighbouring Ni)", "isotope": "67Zn", "quadrupole_coupling_size_MHz": 3.56, "highest_NQR_line_MHz": 1.07}}}, "ground_state": {"method": "r²SCAN", "program": "our DFT code", "energy_above_hull_meV_per_atom": 95, "magnetic_order": "none"}, "notes_on_the_results": {"notes": ["At Mg1, Mg2, Mg3 and Ni, a coarser mesh of k-points may change the gradient by up to a quarter, or by 0.04 × 10²¹ V/m² where it is small."]}, "run_times": {"this_property": ["Our DFT code, r²SCAN single point with electric field gradients, 2 runs (10 atoms): 10 s (1,176 k-points) and 17 s (2,400 k-points) on 16 vCPUs (AMD EPYC)."]}}